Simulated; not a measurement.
{"formula": "Zr7Ir3", "space_group": "P6_3mc", "property": "optical response and colour of a metal", "method": {"name": "r²SCAN", "program": "dft", "known_error": "In our tests on 21 metals, its reflectance near 633 nm missed the measured one by 4 percentage points in the median, but by 19 to 28 in copper, TiN and AuAl₂, and in an earlier test by 38 in VN."}, "notes": ["The spectrum is that of independent particles, without local fields or spin–orbit coupling. The free electrons' damping isn't calculated, but taken as 0.1 eV. The transitions between bands are smeared by 0.1 eV, and their lifetimes, which would smooth peaks and dips, are left out.", "A reflectance is a flat surface's at normal incidence, and the colour is that of its mirror reflection in daylight. They and ε are means over polarisations. The film is free-standing and has that mean ε, and the sunlight is AM1.5G. The sphere is far smaller than the wavelength, and a value for a range is a mean over photon energy.", "The lowest plasmon is taken as the first energy at which ε₁ rises through zero with an ε₂ under 2, or under 5 if that zero is sharp. The strongest peak of energy loss can lie far higher. Over 8 eV ε₁ often grazes zero, so the plasmon can be many eV wide, and another zero could have counted. Its energy hasn't been tested against measurement."], "structure": {"cell": {"a": 9.231, "c": 5.743}, "sites": [["Zr", "2b", "1/3", "2/3", 0], ["Zr", "6c", 0.1322, 0.8678, 0.195], ["Zr", "6c", 0.4633, 0.5367, 0.4885], ["Ir", "6c", 0.1891, 0.8109, 0.745]], "relaxed_in": "r²SCAN", "starting_structure": "a calculated one from the Alexandria database"}, "values": {"unscreened_plasma_energy_of_free_electrons_eV": 1.76, "polarisation_of_plasmon_and_onset": "none, as they are those of the mean ε", "lowest_plasmon_eV": 16.6, "interband_onset_eV": null, "reflectance_percent": {"450 nm": 50, "550 nm": 55, "633 nm": 59, "650 nm": 59}, "permittivity_at_633_nm": {"ε1": -3.3, "ε2": 24}, "interband_ε2": {"0.5 eV": 107, "0.75 eV": 72, "1 eV": 48, "1.25 eV": 34, "1.5 eV": 30, "2 eV": 23, "3 eV": 16, "5 eV": 10}, "plasmonic_quality_−ε1/ε2_at_633_nm": 0.14, "colour_CIELAB": {"L*": 80, "a*": 0, "b*": 5, "C*": 5}, "sunlight_absorbed_by_an_opaque_piece_percent": 40, "daylight_through_a_10_nm_film_percent": 22, "width_of_hyperbolic_range_eV": 0.0, "absorption_of_a_small_sphere_in_water_um2_per_um3": {"400 to 700 nm": 14, "700 to 1350 nm": 4.4}, "mean_interband_ε2_from_800_to_2500_nm": 54}, "ground_state": {"method": "r²SCAN", "program": "dft", "energy_above_hull_meV_per_atom": 28, "magnetic_order": "none"}, "notes_on_the_results": {"notes": ["The free electrons' plasma energy is 1.76 eV (1.8 across c and 1.7 along c). The mean ε₁ first rises through zero at 1.46 eV, but with an ε₂ of 30 that is too damped to count as a plasmon. The lowest zero that is sharp, or has little loss, is the plasmon at 16.60 eV.", "The mean ε₂ of the transitions between bands is already over 1 at 0.3 eV, the lowest energy that is looked at, so no onset is given. A clear window, in which it stays under 1 just above the plasmon, is looked for only where the plasmon lies under 5 eV.", "At 633 nm, by axis, ε is −5.5 + 27i across c and 1.1 + 19i along c. Depending on the polarisation, it reflects 62% across c and 52% along c, a contrast of 10 points.", "The absorption of a small sphere of it in water has no strong, clear peak between 0.5 and 5 eV, but rises to 53 μm² per μm³ by 5 eV. The sphere's plasmon needs ε₁ near −3.5 and a small ε₂.", "From 1.88 eV to 2.99 eV, ε₁ is negative for one polarisation and positive for another, and that is the widest of several such stretches. But to count as hyperbolic it has to be larger in size than ε₂ in both, and no such range is 0.05 eV wide. Within that stretch it comes nearest at 2.20 eV, where ε is −4.1 + 20i across c and 3.3 + 19i along c."]}, "run_times": {"this_property": ["r²SCAN single point with independent-particle optics (20 atoms, 200 k-points, 356 bands, k·p interpolation between the k-points): 7.1 min on 4 vCPUs (Intel Xeon)."]}}